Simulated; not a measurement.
{"formula": "Pb4ZrTi3O12", "space_group": "I4mm", "property": "elastic stiffness", "method": {"name": "r²SCAN, from the stresses under strains of about 1% with the atoms relaxed, at 0 K", "program": "dft", "known_error": "In our tests of r²SCAN on semiconductors and insulators without moments, the bulk modulus was typically 6% from the measured one (167 crystals), and the shear modulus 4%, mostly too high (57)."}, "notes": ["The constants are the independent ones, in Voigt's notation, with x along a and y in the plane of a and b.", "The first three moduli are a polycrystal's, as Hill's means of Reuss's and Voigt's bounds, and they give the sound speeds and the Debye temperature. The hydrostatic bulk modulus is a single crystal's, in the limit of zero pressure. The minimum conductivity is Cahill's estimate of what vibrations alone would carry in the same solid fully disordered, at high temperature, and isn't the crystal's.", "An elastically stable crystal can still have unstable vibrations.", "The values leave out spin–orbit coupling.", "The remaining notes are on the crystal's structure and ground state.", "The gap in r²SCAN is typically 20 to 30% too narrow, by our tests."], "caution": "Some of these results are doubtful; see the notes after them.", "structure": {"cell": {"a": 7.869, "c": 8.669}, "sites": [["Pb", "8c", 0.241, 0.241, 0], ["Zr", "2a", 0, 0, 0.2853], ["Ti", "2a", 0, 0, 0.7703], ["Ti", "4b", 0, 0.5, 0.2744], ["O", "2a", 0, 0, 0.0594], ["O", "2a", 0, 0, 0.5675], ["O", "4b", 0, 0.5, 0.0734], ["O", "8d", 0.2482, 0, 0.8185], ["O", "8d", 0.2601, 0, 0.3261]], "relaxed_in": "r²SCAN", "starting_structure": "an ordered model of a disordered alloy, made by putting other elements into a structure from the Materials Project or the Crystallography Open Database and relaxing it with the learned potential PET-OMat"}, "values": {"bulk_modulus_GPa": 80.7, "shear_modulus_GPa": 43.4, "young_modulus_GPa": 110, "poisson_ratio": 0.27, "elastically_stable": true, "elastic_constants_GPa": {"C11": 231, "C12": 94.2, "C13": 73.2, "C33": 55.2, "C44": 46.2, "C66": 94.1}, "density_g_per_cm3": 7.77, "hydrostatic_bulk_modulus_GPa": 50.6, "bulk_modulus_bounds_GPa": [50.6, 111], "shear_modulus_bounds_GPa": [31.0, 55.7], "universal_anisotropy_index": 5.2, "bulk_over_shear_modulus": 1.86, "young_moduli_along_x_y_z_GPa": [133, 133, 22.2], "linear_compressibilities_along_x_y_z_per_TPa": [-2.5, -2.5, 24.7], "longitudinal_sound_speed_km_per_s": 4.22, "transverse_sound_speed_km_per_s": 2.36, "mean_sound_speed_km_per_s": 2.63, "debye_temperature_K": 329, "minimum_lattice_thermal_conductivity_W_per_m_K": 0.88}, "ground_state": {"method": "r²SCAN", "program": "dft", "energy_above_hull_meV_per_atom": 17, "magnetic_order": "none"}, "notes_on_the_results": {"notes": ["The crystal is so anisotropic that its polycrystal's moduli are only a rough guide."]}, "run_times": {"this_property": ["r²SCAN relaxation in a fixed cell for the elastic constants, 5 runs (20 atoms, 4×4×4 k-mesh): from 11 s (4 steps) to 30 s (7 steps) on 16 vCPUs (AMD EPYC), summing to 1.9 min."]}}